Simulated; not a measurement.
{"reaction": "Rh(iPr-amd)(CO)2 → Rh(CO)2 + iPr-amd", "what": "Loss of iPr-amd from dicarbonyl(N,N'-diisopropylacetamidinato)rhodium as a radical, in the gas", "ligands": {"iPr-amd": "N,N'-diisopropylacetamidinato", "CO": "carbonyl"}, "about": "Each species is calculated as one uncharged molecule in vacuum, in its lowest form found, whatever its form in a real solid, liquid or vapour. Molecules are chosen to fill series, and some have never been made.", "series": ["Loss of X from Rh(CO)2X as a radical, in the gas"], "method": {"program": "The DFT code, in Gaussian basis sets, with all electrons and scalar relativity (X2C).", "structures": "Shapes, conformers and spins were searched with the learned potential OrbMol-v2. The lowest few of each spin were then relaxed in PBE0-D3(BJ), which also gave the harmonic vibrations. That used x2c-TZVPPall on C and H, and the energies' basis on other atoms.", "energies": "Single points on those structures, each with a search for lower electronic states, in x2c-TZVPPall (quadruple zeta from K on) with added diffuse functions, and with no counterpoise correction. Open shells are unrestricted, and so is a singlet where that lowers it. Each species has the spin that is lowest in ωB97M-V, which is the main method. ωB97M(2) is a double hybrid. Its second-order term can fail badly for a partly filled d shell, above all in the first row.", "CCSD(T)": "On restricted Hartree–Fock orbitals, in x2c-TZVPPall, plus MP2's change on going to x2c-QZVPPall with added diffuse functions. Hf to Hg instead have cc-pwCVTZ-PP and cc-pwCVQZ-PP, with core potentials. The valence is correlated, with any shells just under it, and the rest is frozen. It isn't extrapolated to a complete basis.", "thermal_terms": "An ideal gas at 1 bar, of rigid rotors with PBE0-D3(BJ)'s unscaled harmonic vibrations. The entropy of modes under about 100 cm⁻¹ is damped by Grimme's formula. Only one conformer counts, so entropies and free energies of floppy molecules are rough. All the methods share these terms, and the spin–orbit shift.", "charges_and_bond_orders": "Intrinsic charges and spin populations come from the DFT code's own form of intrinsic atomic orbitals, and bond orders are Wiberg–Mayer indices in similar orbitals.", "spin_orbit_coupling": "Its shift is that of self-consistent two-component PBE0, in a triple-zeta basis with spin–orbit core potentials on heavy atoms. A light degenerate radical has its first-order lowering instead, and a free F, Cl or Br atom has its hydride's shift plus that lowering (an atom's from the DFT code's built-in PBE atom)."}, "check_against_measurements": "This reaction counts as unchecked, as the check had too few cases like it. On 30 measured transition metals' bond enthalpies (nearly all to F, Cl or methyl, and none of them to Zr or Hf), ωB97M-V is off by a mean of 18 kJ/mol (4.8%), and passes the marks that were set beforehand.", "check_of_the_search": "Of 139 random reactions that were searched again, with 2.5 times the effort and other random starts, 0 of 263 species and 2 of 32 saddles came out over 4 kJ/mol lower. The largest fall in a barrier was 41 kJ/mol (13%). The reaction enthalpies moved by a mean of 0.1 kJ/mol (0.04%). That leaves out 1 whose repeat hadn't ended.", "doubts": ["Some of these results are doubtful; see the notes after them."], "products_less_reactants": {"enthalpy_at_298_K_kJ_per_mol": {"ωB97M-V": 384.4, "PBE0-D3(BJ)": 378.2, "r²SCAN-D4": 383.0, "ωB97M(2)": 420.8, "CCSD(T)": 412.5}, "agreement": "The 5 values agree on its sign. They span 43 kJ/mol, or 11% of ωB97M-V's.", "its_parts_kJ_per_mol": {"ωB97M-V electronic energy": 397.7, "spin–orbit shift": -0.2, "PBE0-D3(BJ) zero-point energy": -14.3, "heating to 298 K": 1.1}, "PBE0-D3(BJ)_entropy_at_298_K_J_per_mol_K": 218, "ωB97M-V_Gibbs_energy_at_1_bar_kJ_per_mol": {"298 K": 319, "500 K": 272, "700 K": 225}, "D3(BJ)_dispersion's_part_of_PBE0's_value_kJ_per_mol": 24.4}, "the_broken_bond_in_PBE0-D3(BJ)": {"ligand": "iPr-amd", "binds": "by 2 of its 2 possible donor atoms", "distances_Å": {"Rh–N": [2.068, 2.072]}, "sum_of_those_bonds'_orders": 0.78, "ligand's_intrinsic_charge_e": -0.33, "ligand's_Bader_charge_e": -0.39, "electronic_energy_to_part_the_unrelaxed_fragments_kJ_per_mol": 449, "their_relaxation_afterwards_kJ_per_mol": {"the rest": -23, "the ligand": -35}}, "ceilings_on_the_rate": {"method": "A rough ceiling, as no path was searched: the equilibrium constant, times the rate at which the two products would rejoin if every collision of hard spheres 5 Å across did so, and at most kT/h. A barrier to rejoining, a change of spin or the need to line up makes the real rate lower, perhaps by powers of ten. It's the forward rate alone, in the high-pressure limit, so a small molecule at a reactor's pressure can be far slower, and a surface far faster. The rates aren't checked against measurements, and an error of 10 kJ/mol changes one 8-fold at 300 °C. The methods share their entropies, whose error can be tenfold too, and isn't in the spread.", "200 °C": {"log10_of_the_rate_per_s": {"ωB97M-V": -21.1, "PBE0-D3(BJ)": -20.4, "r²SCAN-D4": -21.0, "ωB97M(2)": -25.1, "CCSD(T)": -24.2}, "spread_across_methods_in_powers_of_ten": 4.7, "in_ωB97M-V": {"set_by": "the products' parting", "ΔH_kJ_per_mol": 383, "log10_of_the_prefactor_of_exp(−ΔH/RT)_per_s": 21.2}}, "300 °C": {"log10_of_the_rate_per_s": {"ωB97M-V": -13.6, "PBE0-D3(BJ)": -13.1, "r²SCAN-D4": -13.5, "ωB97M(2)": -17.0, "CCSD(T)": -16.2}, "spread_across_methods_in_powers_of_ten": 3.9, "in_ωB97M-V": {"set_by": "the products' parting", "ΔH_kJ_per_mol": 382, "log10_of_the_prefactor_of_exp(−ΔH/RT)_per_s": 21.2}}, "400 °C": {"log10_of_the_rate_per_s": {"ωB97M-V": -8.4, "PBE0-D3(BJ)": -7.9, "r²SCAN-D4": -8.3, "ωB97M(2)": -11.2, "CCSD(T)": -10.6}, "spread_across_methods_in_powers_of_ten": 3.3, "in_ωB97M-V": {"set_by": "the products' parting", "ΔH_kJ_per_mol": 381, "log10_of_the_prefactor_of_exp(−ΔH/RT)_per_s": 21.2}}}, "species": [{"species": "Rh(iPr-amd)(CO)2", "name": "dicarbonyl(N,N'-diisopropylacetamidinato)rhodium", "formula": "C10H17N2O2Rh", "spin": "singlet", "spins_tried": ["singlet", "triplet"], "starts_relaxed": {"by the learned potential": 38, "by DFT, until clearly higher": 4}, "in_PBE0-D3(BJ)": {"bonds_to_the_centre": [{"ligand": "iPr-amd", "count": 1, "binds": "by 2 of its 2 possible donor atoms", "distances_Å": {"Rh–N": [2.068, 2.072]}, "sum_of_those_bonds'_orders": 0.78, "ligand's_intrinsic_charge_e": -0.33}, {"ligand": "CO", "count": 2, "distances_Å": {"Rh–C": 1.844}, "bond_order": 1.02, "relaxed_force_constant_N_per_m": 331, "ligand's_intrinsic_charge_e": -0.06}], "angles_degrees": {"C–Rh–C": [90], "C–Rh–N": [103, 104, 167], "N–Rh–N": [63]}, "centre's_charge_e": {"intrinsic": 0.45, "Bader": 0.65}, "dipole_moment_D": 3.99, "highest_filled_level_eV": -5.89, "orbital_gap_eV": 4.61, "zero_point_energy_kJ_per_mol": 687.0, "entropy_at_298_K_J_per_mol_K": 575, "strongest_harmonic_infrared_bands_[cm⁻¹,km/mol]": [[1552, 169], [1568, 259], [2090, 955], [2155, 689], [3130, 107]], "atoms_Å": "Rh 0.000 0.000 0.000; C -1.560 -0.510 3.406; C -0.092 -0.818 3.168; C 0.799 0.310 3.671; N 0.125 -1.077 1.766; C 1.068 -1.860 1.266; C 1.974 -2.749 2.055; N 1.112 -1.743 -0.054; C 2.157 -2.290 -0.885; C 3.314 -1.311 -1.045; C 1.582 -2.685 -2.233; H -1.851 0.403 2.881; H -1.756 -0.362 4.469; H -2.188 -1.323 3.042; H 0.147 -1.725 3.734; H 0.619 0.511 4.729; H 1.855 0.064 3.541; H 0.597 1.225 3.109; H 2.994 -2.359 2.037; H 1.658 -2.828 3.092; H 1.996 -3.748 1.621; H 2.543 -3.198 -0.405; H 4.105 -1.736 -1.666; H 2.964 -0.391 -1.520; H 3.742 -1.043 -0.077; H 1.185 -1.808 -2.749; H 2.350 -3.130 -2.868; H 0.768 -3.400 -2.111; C 0.151 0.651 -1.719; O 0.260 1.053 -2.781; C -1.026 1.466 0.452; O -1.646 2.379 0.738"}}, {"species": "Rh(CO)2", "name": "dicarbonylrhodium", "formula": "C2O2Rh", "spin": "doublet", "⟨S²⟩_in_ωB97M-V": 0.756, "starts_relaxed": {"by the learned potential": 16, "by DFT, until clearly higher": 6}, "in_PBE0-D3(BJ)": {"bonds_to_the_centre": [{"ligand": "CO", "count": 2, "distances_Å": {"Rh–C": 1.852}, "bond_order": 1.1, "relaxed_force_constant_N_per_m": 277, "ligand's_intrinsic_charge_e": -0.1}], "angles_degrees": {"C–Rh–C": [100]}, "centre's_charge_e": {"intrinsic": 0.19, "Bader": 0.28}, "centre's_intrinsic_spin_population": 0.61, "dipole_moment_D": 2.75, "highest_filled_level_eV": -6.34, "orbital_gap_eV": 3.27, "zero_point_energy_kJ_per_mol": 40.0, "entropy_at_298_K_J_per_mol_K": 326, "strongest_harmonic_infrared_bands_[cm⁻¹,km/mol]": [[301, 4], [458, 61], [483, 5], [2065, 1310], [2124, 434]], "atoms_Å": "Rh 0.000 0.000 0.000; C 1.160 1.246 -0.731; O 1.948 2.029 -0.992; C 0.567 0.034 1.763; O 1.051 0.195 2.785"}}, {"species": "iPr-amd", "name": "the neutral radical of the N,N'-diisopropylacetamidinato ligand", "formula": "C8H17N2", "smiles": "CC([N]C(C)C)=NC(C)C", "spin": "doublet", "⟨S²⟩_in_ωB97M-V": 0.785}], "notes_on_the_results": {"doubts": ["ωB97M-V's reaction energy is 28 kJ/mol below CCSD(T)'s 426 (both electronic), so the main value is unsure.", "The reaction energy by ωB97M(2) lies 36 kJ/mol outside the range of ωB97M-V, PBE0-D3(BJ) and r²SCAN-D4. Either side may be wrong, as where one determinant describes a species badly."]}, "run_times": ["search over shapes, conformers and spins, with the learned potential OrbMol-v2, 3 runs (5 to 32 atoms): 16 to 472 s each on 4 vCPUs (AMD EPYC).", "PBE0-D3(BJ) relaxations and vibrations, in the DFT code (32 atoms): 1,221 s on 16 vCPUs (AMD EPYC).", "single points in four functionals, with PBE0's charges and bond orders, in the DFT code (32 atoms): 245 s on 16 vCPUs (AMD EPYC).", "PBE0-D3(BJ) relaxations and vibrations, in the DFT code (5 atoms): 636 s on 4 vCPUs (AMD EPYC).", "single points in four functionals, with PBE0's charges and bond orders, in the DFT code (5 atoms): 73 s on 4 vCPUs (AMD EPYC).", "PBE0-D3(BJ) relaxations and vibrations, in the DFT code (27 atoms): 157 s on 8 vCPUs (AMD EPYC).", "single points in four functionals, with PBE0's charges and bond orders, in the DFT code (27 atoms): 99 s on 8 vCPUs (AMD EPYC).", "PBE0 single points without and with spin–orbit coupling, in the DFT code (32 atoms): 27 s on 16 vCPUs (AMD EPYC).", "CCSD(T) in a triple-zeta basis, and MP2 in a quadruple-zeta one, in the DFT code, 2 runs (27 to 32 atoms): 72 to 84 s each on one H200.", "PBE0 single points without and with spin–orbit coupling, in the DFT code (5 atoms): 27 s on 4 vCPUs (AMD EPYC).", "CCSD(T) in a triple-zeta basis, and MP2 in a quadruple-zeta one, in the DFT code (5 atoms): 133 s on 8 vCPUs (AMD EPYC).", "PBE0 single points without and with spin–orbit coupling, in the DFT code (27 atoms): 185 s on 8 vCPUs (AMD EPYC).", "PBE0-D3(BJ) single points of the two unrelaxed fragments, in the DFT code (27 atoms): 14 s on 8 vCPUs (AMD EPYC)."]}